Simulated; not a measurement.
{"formula": "CsErP2O7", "space_group": "P2_1/c", "property": "relaxed structure and formation energy", "method": {"name": "r²SCAN", "program": "our DFT code", "known_error": "On compounds of trivalent lanthanides with 4f in the core in our tests, it missed measured volumes by 1.5% and five formation enthalpies by 0.1 eV per atom on average. Its competing phases and elements may have used one too. Put on one zero, their energies agreed within 0.13 meV per atom in nine of ten, but about one magnetic run in fifty ended in another state."}, "notes": ["A learned potential took the relaxation's first steps, and DFT finished it. No distortion of lower symmetry was looked for, except any that an order of spins or orbitals brings, so the crystal may be unstable against one.", "The hull is built from a list of measured and predicted phases of these elements, in the same method. Most of those were relaxed by a learned potential and then loosely by DFT, which in a few left the potential's cell as it was.", "A label such as P1 counts that element's sites, in the structure's order.", "The formation energy is relative to bcc Cs, hcp Er (taken without spin, though weak 5d moments would lower that metal by about 20 meV per atom in r²SCAN with 4f frozen), black P (measured enthalpies usually start from red P or else from white P, which lies higher) and O₂ molecules.", "Our list of phases has no other structure of this formula, so none was compared.", "Er is calculated as trivalent, with its 4f electrons held in the core, so their moment and levels are left out. Its PAW file is pslibrary's, regenerated with an added f projector that was set by agreement with VASP.", "Holding 4f in the core leaves false steps in formation energy from one lanthanide to the next. In our tests against measurement, and relative to La₂O₃, the sesquioxides in plain r²SCAN are bound too weakly by 0.4 eV for each Pr, 0.25 for Nd and 0.1 for Sm, and too strongly by up to 0.1 for Tb to Er and 0.2 for Tm. Gd's and Lu's, with 4f in the valence, are 0.15 and 0.2 too weak on that scale. The steps are smaller in alloys. The energy above the hull mostly cancels these steps. A frozen 4f shell overstates the lanthanides' contraction. In our r²SCAN tests against measured cells, insulators' volumes were typically 2% too large with Pr or Nd and 1 to 2% too small with Dy to Tm, against 0.5% too large with Y, La or Lu.", "The gap in r²SCAN is usually too narrow, but the 4f levels that are left out, above all Pr's and Tb's, can really lie inside a wide gap, and make the real one narrower still."], "structure": {"cell": {"a": 7.912, "b": 10.836, "c": 8.769, "beta": 104.43}, "sites": [["Cs", "4e", 0.1972, 0.19, 0.0528], ["Er", "4e", 0.2368, 0.5993, 0.2545], ["P", "4e", 0.1309, 0.5966, 0.8236], ["P", "4e", 0.4255, 0.6299, 0.6834], ["O", "4e", 0.0024, 0.503, 0.73], ["O", "4e", 0.0856, 0.7268, 0.761], ["O", "4e", 0.1512, 0.5869, 0.9985], ["O", "4e", 0.3185, 0.5606, 0.7941], ["O", "4e", 0.3255, 0.6052, 0.5151], ["O", "4e", 0.3956, 0.0701, 0.773], ["O", "4e", 0.4374, 0.7344, 0.2279]], "relaxed_in": "r²SCAN", "before_relaxation": {"source": "a calculated one from the Materials Project", "space_group": "P2_1/c", "cell": {"a": 8.002, "b": 10.97, "c": 8.863, "beta": 104.42}, "sites": [["Cs", "4e", 0.1985, 0.1927, 0.0513], ["Er", "4e", 0.2366, 0.5997, 0.2537], ["P", "4e", 0.1319, 0.5958, 0.8226], ["P", "4e", 0.4264, 0.6305, 0.6822], ["O", "4e", 0.0042, 0.5018, 0.7297], ["O", "4e", 0.0864, 0.7256, 0.7604], ["O", "4e", 0.153, 0.5851, 0.9977], ["O", "4e", 0.32, 0.5612, 0.7933], ["O", "4e", 0.3268, 0.6057, 0.5141], ["O", "4e", 0.3948, 0.0706, 0.7735], ["O", "4e", 0.4379, 0.7342, 0.2266]]}}, "values": {"formation_energy_eV_per_atom": -2.943, "energy_above_hull_meV_per_atom": 0, "band_gap_eV": 5.92, "gap_is_direct": false, "least_direct_gap_eV": 5.94, "density_g_per_cm3": 4.32, "volume_Å3_per_atom": 16.55, "magnetic_order_without_4f_moments": "none", "dimensions_of_bonding": 3, "is_polar": false, "nearest_neighbours_Å": {"P–O": 1.51, "Er–O": 2.18, "Cs–O": 3.08}, "neighbours": {"Cs": "10 O at 3.08 to 3.61 Å [2 more O at 4.07 to 4.13 Å]", "Er": "6 O at 2.18 to 2.24 Å [ErO₆ octahedron, angles 81 to 98°]", "P1 and P2": "4 O at 1.51 to 1.62 Å", "O1, O2 and O6": "1 P at 1.52 Å, 1 Er at 2.21 to 2.24 Å and 2 Cs at 3.11 to 3.48 Å", "O3 and O5": "1 P at 1.51 Å, 1 Er at 2.18 to 2.22 Å and 1 Cs at 3.40 to 3.61 Å", "O4": "2 P at 1.62 Å (128° apart) and 1 Cs at 3.43 Å", "O7": "1 P at 1.52 Å, 1 Er at 2.21 Å and 1 Cs at 3.08 Å"}, "shortest_distances_of_other_pairs_Å": {"Cs–P": 3.79}, "lowest_mixture_of_other_formulas": [{"formula": "ErPO4", "space_group": "I4_1/amd", "share_of_atoms": 0.545, "formation_energy_eV_per_atom": -3.337, "structure_is_from": "the Materials Project"}, {"formula": "CsPO3", "space_group": "P2_1/c", "share_of_atoms": 0.455, "formation_energy_eV_per_atom": -2.452, "structure_is_from": "the Materials Project"}], "energy_above_that_mixture_meV_per_atom": -8}, "notes_on_the_results": {"notes": ["Through its 6 O, Er shares corners with 6 P. Through its 4 O, each P shares corners with 3 Er and 1 P (P–O–P 128°). That count leaves out Cs.", "The relaxed crystal is itself among the listed phases, one from the Materials Project, and the Materials Project or the COD lists a sample in its space group.", "No moments survive from a start with parallel spins.", "The band gap is indirect, from the zone-boundary point k = (0.5, 0, 0) to Γ. The least direct gap lies at Γ. Here k is in the reciprocal axes of the conventional cell."]}, "run_times": {"relaxation_and_ground_state": ["The learned potential PET-OMat, first guess at the structure, which DFT may not use (44 atoms): 10 s on 4 vCPUs (Intel Xeon).", "Our DFT code, r²SCAN single point (44 atoms, 16 k-points, spin-polarised): 83 s on 4 vCPUs (Intel Xeon Platinum 8259CL).", "Our DFT code, r²SCAN single point (44 atoms, 60 k-points): 15 s on 16 vCPUs (AMD EPYC).", "Our DFT code, r²SCAN relaxation (44 atoms, 16 k-points, 8 steps): 14 s on 16 vCPUs (AMD EPYC).", "Our DFT code, r²SCAN single point with band energies (44 atoms, 16 k-points, bands at 51 k-points): 76 s on 4 vCPUs (Intel Xeon 6975P-C).", "Our DFT code, r²SCAN single point with band energies (44 atoms, 16 k-points, bands at 19 k-points): 3 s on one H100 GPU.", "Together these used 19 vCPU-minutes and 3 s of an H100."]}}